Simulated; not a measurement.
{"material": "Re(0001) on MoB(112) (α-MoB structure)", "family": "metal films on borides", "design": {"metal": "Re(0001)", "substrate": "MoB(112)"}, "interface": "Re(0001) on MoB(112) (α-MoB structure)", "metal_structure": "hcp", "model": "A clean film on a clean face, at 0 K. It is strained to a common cell with at least six of its atoms to a layer, and never to a smaller one or a multiple of that, even where the two lattices match, so it usually meets the face at many different sites. The work of adhesion is the work to part them, or twice the metal's surface energy if that is less. The contact angle follows from it by the Young–Dupré equation.", "method": "r²SCAN+rVV10 with PAW at 450 eV, in the DFT code. The learned potential PET-MAD searched for the face's reconstruction and the film's placing, and DFT relaxed the lowest that it found, with the ceramic's lower half held and the film's outer layers rigid. There is no dipole correction. Each material's crystal and surface energy, and an insulator's band edges, were calculated once beforehand, and aren't among this design's timed runs.", "check_against_measurements": {"summary": "The work of adhesion was compared with published wetting, mostly read at second hand (Samsonov 1973, Passerone 2006 and 2007, and others). Nearly all is of liquid drops, whose works were divided by 0.78, the median ratio of the liquids' measured tensions to the calculated surface energies. On 18 pairs, changes were 1.21 J/m² off, against 1.36 for predicting none. All 18 were calculated to wet fully, though 13 were measured at over 90°, perhaps on oxidised faces. Each value is then twice the metal's surface energy, whatever the substrate. With one disputed pair, Cu on TiB₂, the method is no better than predicting no change. The height is unchecked. Those pairs are all on TiB₂, ZrB₂ and HfB₂, so the other borides are unchecked, as are films of Sb, Bi and compounds.", "properties": {"work of adhesion": {"bar": "missed, with an error in a change of 1.21 J/m² where at most 0.45 was allowed, and 55% of signs right where 80% were needed", "least_change_taken_as_resolved": "1.3 J/m²"}}}, "work_of_adhesion_J_per_m2": 4.94, "work_to_part_J_per_m2": 4.94, "work_to_part_before_sides_relax_J_per_m2": 5.87, "work_to_part_by_PET_MAD_J_per_m2": 4.55, "given_back_as_sides_relax_J_per_m2": {"film": 0.52, "ceramic": 0.41}, "contact_angle_degrees": 57, "metal_surface_energy_J_per_m2": 3.21, "ceramic_surface_energy_mean_of_both_faces_J_per_m2": 3.06, "first_layer_above_highest_ceramic_atom_angstrom": 1.64, "first_layer_to_nearest_ceramic_atom": {"Re–B": {"least_angstrom": 2.1, "mean_angstrom": 2.4, "film_atoms": 17, "film_atoms_near_the_least": 13, "near_means_within_angstrom": 0.35}, "Re–Mo": {"least_angstrom": 2.52, "mean_angstrom": 2.74, "film_atoms": 17, "film_atoms_near_the_least": 14, "near_means_within_angstrom": 0.35}}, "in_the_top_angstrom_of_a_cell_of_the_bare_face": "4 B and 4 Mo", "area_angstrom2": 115.5, "film_principal_strains": [0.0518, -0.0158], "angle_as_laid_between_film_shortest_in_plane_bond_and_face_shortest_repeat_degrees": 10.2, "k_mesh": [3, 2, 1], "crystals": ["MoB is indexed in I41/amd, with a = 3.111 Å, c = 16.931 Å, as DFT relaxed it. It started from the Crystallography Open Database's entry 9008953, which PET-MAD relaxed first."], "structure_relaxed_by_PET_MAD": {"cell_angstrom": [[4.4, 8.747, 0.0], [-8.8, 8.747, 0.0], [0.0, 0.0, 26.75]], "elements": ["B", "B", "B", "B", "B", "B", "Mo", "Mo", "Mo", "Mo", "Mo", "Mo", "Mo", "Mo", "Mo", "Mo", "Mo", "Mo", "B", "B", "B", "B", "B", "B", "B", "B", "B", "B", "B", "B", "Mo", "Mo", "Mo", "Mo", "Mo", "Mo", "Mo", "Mo", "Mo", "Mo", "Mo", "Mo", "B", "B", "B", "B", "B", "B", "B", "B", "B", "B", "B", "B", "Mo", "Mo", "Mo", "Mo", "Mo", "Mo", "Mo", "Mo", "Mo", "Mo", "Mo", "Mo", "B", "B", "B", "B", "B", "B", "B", "B", "B", "B", "B", "B", "Mo", "Mo", "Mo", "Mo", "Mo", "Mo", "Mo", "Mo", "Mo", "Mo", "Mo", "Mo", "B", "B", "B", "B", "B", "B", "Re", "Re", "Re", "Re", "Re", "Re", "Re", "Re", "Re", "Re", "Re", "Re", "Re", "Re", "Re", "Re", "Re", "Re", "Re", "Re", "Re", "Re", "Re", "Re", "Re", "Re", "Re", "Re", "Re", "Re", "Re", "Re", "Re", "Re", "Re", "Re", "Re", "Re", "Re", "Re", "Re", "Re", "Re", "Re", "Re", "Re", "Re", "Re", "Re", "Re", "Re", "Re", "Re", "Re", "Re", "Re", "Re", "Re", "Re", "Re", "Re", "Re", "Re", "Re", "Re", "Re", "Re", "Re"], "positions_angstrom": [[-5.514, 6.449, 5.5], [-5.514, 15.196, 5.5], [-1.114, 6.449, 5.5], [-4.388, 10.822, 5.5], [0.013, 2.076, 5.5], [0.013, 10.822, 5.5], [-2.19, 11.414, 5.799], [-6.59, 11.414, 5.799], [-2.19, 2.667, 5.799], [-3.31, 15.786, 5.798], [1.09, 7.04, 5.798], [-3.31, 7.04, 5.798], [-1.107, 8.787, 6.126], [-5.507, 8.787, 6.126], [3.294, 8.787, 6.126], [-4.393, 13.161, 6.125], [0.007, 4.414, 6.125], [-4.393, 4.414, 6.125], [-2.172, 13.824, 5.868], [2.228, 5.077, 5.868], [-2.172, 5.077, 5.868], [-3.328, 9.451, 5.869], [-7.728, 9.451, 5.869], [1.072, 9.451, 5.869], [-3.306, 14.566, 7.602], [1.094, 5.819, 7.602], [-3.306, 5.819, 7.602], [-2.195, 10.192, 7.602], [-6.595, 10.192, 7.602], [2.205, 10.192, 7.602], [-4.374, 10.866, 7.812], [0.027, 2.12, 7.812], [0.027, 10.866, 7.812], [-5.528, 6.493, 7.812], [-5.528, 15.239, 7.812], [-1.127, 6.493, 7.812], [-7.7, 8.232, 8.207], [1.1, 8.232, 8.207], [-3.3, 8.232, 8.207], [-2.2, 12.606, 8.207], [-6.6, 12.606, 8.207], [-2.2, 3.859, 8.207], [-4.4, 13.287, 8.384], [-0.0, 4.54, 8.384], [-4.4, 4.54, 8.384], [-1.1, 8.913, 8.384], [-5.5, 8.913, 8.384], [3.3, 8.913, 8.384], [-1.092, 14.003, 9.78], [-5.5, 14.029, 9.756], [-1.114, 5.266, 9.727], [-4.395, 9.624, 9.736], [0.007, 0.911, 9.765], [-0.011, 9.631, 9.748], [-2.202, 10.317, 9.892], [-6.594, 10.327, 9.914], [2.212, 10.338, 9.918], [-3.319, 14.693, 9.932], [1.093, 5.972, 9.911], [-3.304, 5.944, 9.912], [-5.542, 7.656, 10.308], [3.304, 7.718, 10.415], [-1.122, 7.704, 10.406], [-4.378, 12.058, 10.366], [0.035, 3.344, 10.375], [0.01, 12.051, 10.369], [-2.2, 12.762, 10.541], [-6.579, 12.784, 10.52], [-2.181, 3.995, 10.478], [-7.713, 8.413, 10.55], [1.093, 8.388, 10.537], [-3.328, 8.333, 10.476], [-3.298, 13.436, 12.018], [1.082, 4.745, 11.946], [-3.323, 4.771, 12.978], [-2.281, 9.176, 12.951], [-6.598, 9.115, 11.946], [2.181, 9.137, 11.949], [-4.399, 9.713, 12.007], [0.012, 1.114, 12.11], [-0.008, 9.791, 12.032], [-1.105, 14.108, 12.113], [-5.504, 14.147, 12.079], [-1.11, 5.436, 11.996], [-3.313, 15.935, 12.467], [1.137, 7.114, 12.418], [-3.348, 7.122, 12.405], [-2.191, 11.41, 12.347], [-6.537, 11.583, 12.389], [-2.197, 2.83, 12.404], [-4.317, 12.018, 12.681], [0.012, 3.468, 12.721], [-0.053, 12.142, 12.783], [-5.55, 7.738, 12.476], [3.284, 7.939, 12.813], [-1.116, 7.797, 12.88], [-0.463, 21.594, 14.589], [-2.157, 19.403, 14.775], [0.769, 19.116, 14.557], [3.544, 18.564, 14.58], [-4.007, 17.444, 14.627], [-1.035, 16.986, 14.52], [1.845, 16.532, 14.779], [4.524, 15.977, 14.76], [-2.887, 14.801, 14.768], [-0.018, 14.468, 14.722], [2.704, 13.873, 14.567], [-3.238, 22.206, 14.228], [-1.742, 12.444, 14.645], [1.0, 11.845, 14.743], [-4.944, 20.012, 14.662], [2.004, 9.291, 14.207], [-5.751, 15.419, 14.602], [-1.919, 21.158, 16.751], [-3.717, 19.085, 16.841], [-0.767, 18.59, 16.816], [2.01, 18.123, 16.83], [-5.532, 17.037, 16.76], [-2.628, 16.528, 16.761], [0.189, 16.049, 16.812], [3.057, 15.476, 16.858], [-4.504, 14.474, 16.827], [-1.575, 13.976, 16.899], [1.26, 13.444, 16.83], [4.104, 12.924, 16.728], [0.973, 20.692, 16.73], [-0.578, 11.385, 16.81], [2.288, 10.829, 16.803], [4.89, 17.575, 16.782], [-2.909, 23.694, 16.782], [-0.319, 21.652, 19.025], [-2.131, 19.594, 19.025], [0.716, 19.08, 19.025], [3.564, 18.565, 19.025], [-3.943, 17.536, 19.025], [-1.095, 17.022, 19.025], [1.752, 16.507, 19.025], [4.599, 15.993, 19.025], [-2.907, 14.964, 19.025], [-0.06, 14.449, 19.025], [2.787, 13.935, 19.025], [-3.166, 22.167, 19.025], [-1.872, 12.391, 19.025], [0.975, 11.877, 19.025], [-4.978, 20.109, 19.025], [2.011, 9.304, 19.025], [-5.754, 15.478, 19.025], [-1.872, 21.138, 21.25], [-3.684, 19.08, 21.25], [-0.836, 18.565, 21.25], [2.011, 18.051, 21.25], [-5.496, 17.022, 21.25], [-2.648, 16.507, 21.25], [0.199, 15.993, 21.25], [3.046, 15.478, 21.25], [-4.46, 14.449, 21.25], [-1.613, 13.935, 21.25], [1.234, 13.42, 21.25], [4.081, 12.906, 21.25], [0.975, 20.623, 21.25], [-0.578, 11.362, 21.25], [2.27, 10.848, 21.25], [4.858, 17.536, 21.25], [-2.907, 23.71, 21.25]]}, "structure_relaxed_by_DFT": {"cell_angstrom": [[4.4, 8.747, 0.0], [-8.8, 8.747, 0.0], [0.0, 0.0, 26.75]], "elements": ["B", "B", "B", "B", "B", "B", "Mo", "Mo", "Mo", "Mo", "Mo", "Mo", "Mo", "Mo", "Mo", "Mo", "Mo", "Mo", "B", "B", "B", "B", "B", "B", "B", "B", "B", "B", "B", "B", "Mo", "Mo", "Mo", "Mo", "Mo", "Mo", "Mo", "Mo", "Mo", "Mo", "Mo", "Mo", "B", "B", "B", "B", "B", "B", "B", "B", "B", "B", "B", "B", "Mo", "Mo", "Mo", "Mo", "Mo", "Mo", "Mo", "Mo", "Mo", "Mo", "Mo", "Mo", "B", "B", "B", "B", "B", "B", "B", "B", "B", "B", "B", "B", "Mo", "Mo", "Mo", "Mo", "Mo", "Mo", "Mo", "Mo", "Mo", "Mo", "Mo", "Mo", "B", "B", "B", "B", "B", "B", "Re", "Re", "Re", "Re", "Re", "Re", "Re", "Re", "Re", "Re", "Re", "Re", "Re", "Re", "Re", "Re", "Re", "Re", "Re", "Re", "Re", "Re", "Re", "Re", "Re", "Re", "Re", "Re", "Re", "Re", "Re", "Re", "Re", "Re", "Re", "Re", "Re", "Re", "Re", "Re", "Re", "Re", "Re", "Re", "Re", "Re", "Re", "Re", "Re", "Re", "Re", "Re", "Re", "Re", "Re", "Re", "Re", "Re", "Re", "Re", "Re", "Re", "Re", "Re", "Re", "Re", "Re", "Re"], "positions_angstrom": [[-5.514, 6.449, 5.5], [-5.514, 15.196, 5.5], [-1.114, 6.449, 5.5], [-4.388, 10.822, 5.5], [0.013, 2.076, 5.5], [0.013, 10.822, 5.5], [-2.19, 11.414, 5.799], [-6.59, 11.414, 5.799], [-2.19, 2.667, 5.799], [-3.31, 15.786, 5.798], [1.09, 7.04, 5.798], [-3.31, 7.04, 5.798], [-1.107, 8.787, 6.126], [-5.507, 8.787, 6.126], [3.294, 8.787, 6.126], [-4.393, 13.161, 6.125], [0.007, 4.414, 6.125], [-4.393, 4.414, 6.125], [-2.172, 13.824, 5.868], [2.228, 5.077, 5.868], [-2.172, 5.077, 5.868], [-3.328, 9.451, 5.869], [-7.728, 9.451, 5.869], [1.072, 9.451, 5.869], [-3.306, 14.566, 7.602], [1.094, 5.819, 7.602], [-3.306, 5.819, 7.602], [-2.195, 10.192, 7.602], [-6.595, 10.192, 7.602], [2.205, 10.192, 7.602], [-4.374, 10.866, 7.812], [0.027, 2.12, 7.812], [0.027, 10.866, 7.812], [-5.528, 6.493, 7.812], [-5.528, 15.239, 7.812], [-1.127, 6.493, 7.812], [-7.7, 8.232, 8.207], [1.1, 8.232, 8.207], [-3.3, 8.232, 8.207], [-2.2, 12.606, 8.207], [-6.6, 12.606, 8.207], [-2.2, 3.859, 8.207], [-4.4, 13.287, 8.384], [0.0, 4.54, 8.384], [-4.4, 4.54, 8.384], [-1.1, 8.913, 8.384], [-5.5, 8.913, 8.384], [3.3, 8.913, 8.384], [-1.082, 13.998, 9.782], [-5.494, 14.014, 9.751], [-1.115, 5.267, 9.726], [-4.397, 9.618, 9.737], [0.006, 0.903, 9.754], [-0.018, 9.627, 9.745], [-2.211, 10.32, 9.868], [-6.598, 10.326, 9.892], [2.208, 10.337, 9.896], [-3.305, 14.694, 9.91], [1.109, 5.963, 9.885], [-3.312, 5.957, 9.882], [-5.535, 7.653, 10.313], [3.313, 7.696, 10.376], [-1.117, 7.681, 10.358], [-4.39, 12.036, 10.349], [0.014, 3.325, 10.348], [0.005, 12.029, 10.347], [-2.201, 12.745, 10.527], [-6.594, 12.762, 10.524], [-2.206, 4.01, 10.476], [-7.714, 8.404, 10.548], [1.105, 8.386, 10.509], [-3.301, 8.336, 10.487], [-3.295, 13.434, 12.006], [1.087, 4.741, 11.911], [-3.322, 4.789, 12.955], [-2.298, 9.177, 12.915], [-6.623, 9.11, 11.98], [2.174, 9.121, 11.917], [-4.428, 9.706, 11.996], [-0.038, 1.112, 12.067], [-0.001, 9.782, 11.998], [-1.102, 14.104, 12.081], [-5.502, 14.144, 12.065], [-1.09, 5.455, 11.961], [-3.334, 15.914, 12.454], [1.132, 7.117, 12.369], [-3.342, 7.116, 12.411], [-2.196, 11.414, 12.362], [-6.567, 11.551, 12.402], [-2.203, 2.834, 12.385], [-4.349, 12.02, 12.652], [0.002, 3.504, 12.696], [-0.056, 12.132, 12.768], [-5.536, 7.714, 12.484], [3.291, 7.915, 12.775], [-1.071, 7.829, 12.886], [-0.378, 21.655, 14.548], [-2.059, 19.422, 14.766], [0.811, 19.119, 14.591], [3.563, 18.555, 14.536], [-3.944, 17.487, 14.587], [-0.996, 16.999, 14.51], [1.861, 16.534, 14.782], [4.584, 15.991, 14.758], [-2.833, 14.824, 14.747], [0.0, 14.474, 14.728], [2.7, 13.867, 14.511], [-3.187, 22.236, 14.2], [-1.671, 12.445, 14.626], [1.032, 11.833, 14.768], [-4.87, 20.049, 14.639], [2.032, 9.302, 14.186], [-5.72, 15.438, 14.598], [-1.836, 21.196, 16.678], [-3.647, 19.137, 16.806], [-0.717, 18.642, 16.79], [2.072, 18.153, 16.783], [-5.472, 17.077, 16.674], [-2.591, 16.59, 16.72], [0.225, 16.091, 16.781], [3.083, 15.525, 16.805], [-4.433, 14.538, 16.788], [-1.53, 14.022, 16.859], [1.323, 13.488, 16.791], [4.143, 12.962, 16.664], [1.008, 20.736, 16.703], [-0.549, 11.427, 16.776], [2.33, 10.856, 16.756], [4.947, 17.612, 16.717], [-2.873, 23.71, 16.733], [-0.272, 21.656, 18.983], [-2.084, 19.598, 18.983], [0.763, 19.083, 18.983], [3.61, 18.569, 18.983], [-3.896, 17.54, 18.983], [-1.049, 17.025, 18.983], [1.798, 16.511, 18.983], [4.646, 15.996, 18.983], [-2.861, 14.967, 18.983], [-0.013, 14.452, 18.983], [2.834, 13.938, 18.983], [-3.119, 22.17, 18.983], [-1.825, 12.394, 18.983], [1.022, 11.88, 18.983], [-4.931, 20.112, 18.983], [2.057, 9.307, 18.983], [-5.708, 15.482, 18.983], [-1.825, 21.141, 21.208], [-3.637, 19.083, 21.208], [-0.79, 18.569, 21.208], [2.057, 18.054, 21.208], [-5.449, 17.025, 21.208], [-2.602, 16.511, 21.208], [0.246, 15.996, 21.208], [3.093, 15.482, 21.208], [-4.414, 14.452, 21.208], [-1.566, 13.938, 21.208], [1.281, 13.424, 21.208], [4.128, 12.909, 21.208], [1.022, 20.627, 21.208], [-0.531, 11.366, 21.208], [2.316, 10.851, 21.208], [4.904, 17.54, 21.208], [-2.86, 23.714, 21.208]]}, "notes_on_the_results": {"warnings": ["The ceramic's top, from which the height is taken, is at its highest B, and 0.34 Å above the bare face's. Of the atoms in its outer 1 Å, 5 of 12 B have risen by 0.16 to 0.72 Å, 2 of 12 Mo have risen by 0.10 to 0.15 Å and 5 of 12 B have sunk by 0.13 to 0.34 Å. The rest have kept their heights within 0.1 Å."]}, "run_times": ["search of a film's placings with PET-MAD (164 atoms): 78 s on 16 vCPUs (Intel Xeon).", "r²SCAN+rVV10 relaxation of a slab, 5 runs (68 to 164 atoms): 56 to 686 s each on 16 vCPUs (Intel Xeon)."]}